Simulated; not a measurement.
{"film": "organosilicate glass (SiCOH) with CH₂ as a quarter of its bridges", "guest": "Tl", "method": "Plane-wave PAW DFT in our DFT code, at Γ, in fixed periodic cells with one added atom of the guest. Many starts were proposed by a learned potential, and r²SCAN found every structure here, with a cutoff of 330 eV, coarse grids and a held total spin. Energies are single points at those structures, with a free spin and the program's search for lower electronic states, in r²SCAN, r²SCAN+rVV10 and PBEsol at 570 eV, and in HSE06 and DD-PBE0 at 510 eV. (The cutoffs are smooth, and the program's warnings quote their upper ends, 10% higher.) Another method may prefer another site, spin or path than r²SCAN's. DD-PBE0 is PBE0 with 1/ε∞ of exact exchange, here 0.44. A full shell with a wide gap was tested for a magnetic state only in r²SCAN. There is no spin–orbit coupling, and no thermal or zero-point term. A cell's highest filled and lowest empty Kohn–Sham levels are given where they lie at the guest, shifted for its images, which can put them outside the gap.", "cells": "The film is modelled by 5 periodic cells, with no surface, which were chosen from 12 for a low energy and a wide gap. Each was built from chosen groups, with no dangling bond, by Wooten, Winer and Weaire's bond switching on our own rough springs, at a chosen 1.75 g/cm³, so its chemistry is assumed, and a deposited film has more defects. The learned potential PET-MAD-S 1.6 then relaxed each, with or without a brief anneal, and kept whichever of 50 or more local disturbances lowered it, and r²SCAN+rVV10 relaxed it to zero stress. This record uses 3 of them.", "check_against_measurements": "We found no measured energy of solution or charge level to check these against. Ten ions' bonds in silica, two silicate glasses and As₂Se₃ were a mean of 3.7% from those in X-ray absorption, and mostly too long, which missed our mark of 3%. The measured ions have compensating charges nearby, which these lack, and six are in a glass of another composition.", "known_errors": "Cells scatter by a median 0.14 eV, and in 10 trials another seed's first search moved the stablest energy by a mean of 0.15 eV (each about 6% of a typical one), and at worst by 0.65 eV. In cells four times as large, 9 energies at charge +1 moved by a mean of 0.02 eV (about 1%), 16 at +2 by 0.10 eV (2%), and 10 at higher charges by 0.25 eV (5%), and at worst by 0.53 eV. About a tenth of charged sites have a potential that is centred away from the guest, and can be further off. VASP's r²SCAN, at the same structures, differed from 21 energies of solution by a mean of 0.04 eV (1.5%). A search twice as hard found a site over 0.1 eV lower for 16 of 81 charges, and ended that much higher for 3. Real films have rarer and deeper sites, and other defects, than a few small cells do, and their density may differ.", "film_alone": {"atoms_in_a_cell": {"Si": 32, "C": 16, "O": 48, "H": 32}, "density_g_per_cm3": 1.85, "r²SCAN_permittivity_at_Γ_as_a_median_of_three_cells": {"static": 3.51, "optical": 2.25}, "gap_at_Γ_eV": {"r²SCAN": 5.6, "r²SCAN+rVV10": 5.43, "PBEsol": 5.04, "HSE06": 6.34, "DD-PBE0": 8.67}}, "definitions": "An energy of solution is that of moving one atom from its own crystal (hcp Tl, relaxed in each semilocal method on a dense mesh), or from the vacuum, to the lowest site found in a cell. Any electrons go to or from the middle of that method's gap. A real contact sets another Fermi level, and each eV higher adds the charge × 1 eV, so a negative energy needn't mean that the metal dissolves. A charge is the whole cell's, and needn't be the guest's oxidation state. Its images are corrected by Kumagai and Oba's scheme. Charges from 0 to +3 were tried. A learned potential relaxed over 100 starts in a cell, in its voids and its bonds, and at each charge r²SCAN relaxed the lowest few and some others. The guest replaces no atom, so a slow reaction with the film could end lower. A charge has values only if r²SCAN leaves no loose electron, hole or spin in the film in at least half of the cells, though the film's own bonds may take up or give a pair of electrons. A level under 0 or over the gap lies in a band. Two of the film's atoms count as bonded up to 0.33 Å over their covalent radii's sum, unless both are Si, Ge, B or P and they share two or more N, O or C neighbours. A bond is listed as broken or made only if their distance also changes by over 0.5 Å, and a metal's contacts with metals, Si or Ge aren't listed.", "stablest_charge_at_mid-gap": {"r²SCAN": "+1", "r²SCAN+rVV10": "+1", "PBEsol": "+1", "HSE06": "+1", "DD-PBE0": "+1"}, "its_mean_energy_of_solution_eV": {"from_its_crystal": {"r²SCAN": 0.66, "r²SCAN+rVV10": 0.53, "PBEsol": 0.85}, "from_the_free_atom": {"r²SCAN": -1.42, "r²SCAN+rVV10": -1.82, "PBEsol": -1.53, "HSE06": -1.4, "DD-PBE0": -1.56}}, "references'_moments_μB": {"the_free_atom": 1.0}, "mean_charge_levels_over_the_valence_edge_eV": {"r²SCAN": {"+3/+1": -0.12, "+1/0": 3.81}, "r²SCAN+rVV10": {"+3/+1": -0.13, "+1/0": 3.8}, "PBEsol": {"+3/+1": -0.19, "+1/0": 3.66}, "HSE06": {"+3/+1": 0.57, "+1/0": 4.41}, "DD-PBE0": {"+3/+1": 1.86, "+1/0": 5.77}}, "methods_agree_on": {"the_stablest_charge": true, "the_sign_from_its_crystal": true, "the_sign_from_the_free_atom": true}, "by_charge": {"0": {"mean_from_its_crystal_eV": {"r²SCAN": 1.67, "r²SCAN+rVV10": 1.61, "PBEsol": 2.0}, "mean_from_the_free_atom_eV": {"r²SCAN": -0.41, "r²SCAN+rVV10": -0.74, "PBEsol": -0.39, "HSE06": -0.15, "DD-PBE0": -0.12}, "r²SCAN_lowest_sites": {"cell 1": {"from_its_crystal_eV": 1.62, "film's_bonds_changed": "none", "neighbours_Å": "none (the nearest is O at 3.24)", "guest's_Bader_charge_e": 0.13, "cell's_moment_μB": 1.0, "guest's_Hirshfeld_moment_μB": 0.7, "highest_filled_level": {"over_the_film's_valence_edge_eV": 4.35, "share_on_the_guest": 0.6}, "lowest_empty_level": {"over_the_film's_valence_edge_eV": 5.19, "share_on_the_guest": 0.61}, "atoms_within_3.6_Å_of_the_guest_xyz": "O -0.43 2.56 1.93; O -2.59 1.95 0.52; H -0.43 -2.74 2.17"}, "cell 2": {"from_its_crystal_eV": 1.68, "film's_bonds_changed": "none", "neighbours_Å": "none (the nearest is H at 2.80)", "guest's_Bader_charge_e": 0.17, "cell's_moment_μB": 1.0, "guest's_Hirshfeld_moment_μB": 0.61, "atoms_within_3.6_Å_of_the_guest_xyz": "H 0.46 -2.76 -0.04; H 1.15 1.76 2.18; O 1.69 1.92 -1.71; H -1.97 -2.25 0.94; H -1.57 -1.45 2.46; H 1.63 -0.56 -2.78; O 2.92 -1.70 0.25; O -2.48 2.35 -0.11; O -3.25 0.11 -1.28; O 3.44 0.86 0.08"}, "cell 3": {"from_its_crystal_eV": 1.72, "film's_bonds_changed": "none", "neighbours_Å": "none (the nearest is O at 3.02)", "guest's_Bader_charge_e": 0.12, "cell's_moment_μB": 1.0, "guest's_Hirshfeld_moment_μB": 0.68, "highest_filled_level": {"over_the_film's_valence_edge_eV": 3.92, "share_on_the_guest": 0.55}, "lowest_empty_level": {"over_the_film's_valence_edge_eV": 4.61, "share_on_the_guest": 0.56}, "atoms_within_3.6_Å_of_the_guest_xyz": "O 2.97 -0.59 0.03; H 2.00 1.33 -2.29; H 0.68 0.57 -3.22; H 2.17 0.82 2.43; H -0.91 -3.43 -0.51"}}}, "+1": {"mean_from_its_crystal_eV": {"r²SCAN": 0.66, "r²SCAN+rVV10": 0.53, "PBEsol": 0.85}, "mean_from_the_free_atom_eV": {"r²SCAN": -1.42, "r²SCAN+rVV10": -1.82, "PBEsol": -1.53, "HSE06": -1.4, "DD-PBE0": -1.56}, "r²SCAN_lowest_sites": {"cell 1": {"from_its_crystal_eV": 0.64, "charge_correction_in_that_eV": 0.48, "film's_bonds_changed": "none", "neighbours_Å": "O 2.70", "guest's_Bader_charge_e": 0.88, "cell's_moment_μB": 0, "lowest_empty_level": {"over_the_film's_valence_edge_eV": 3.42, "share_on_the_guest": 0.62}, "atoms_within_3.6_Å_of_the_guest_xyz": "O 1.43 -1.79 1.43; O -1.12 2.55 0.88; O -0.65 0.85 2.76; O 2.77 -0.96 -0.65; H -1.24 -2.85 1.20; Si -0.52 2.46 2.42; Si 2.87 -1.88 0.70"}, "cell 2": {"from_its_crystal_eV": 0.63, "charge_correction_in_that_eV": 0.44, "film's_bonds_changed": "none", "neighbours_Å": "O 2.71", "guest's_Bader_charge_e": 0.86, "cell's_moment_μB": 0, "lowest_empty_level": {"over_the_film's_valence_edge_eV": 3.94, "share_on_the_guest": 0.55}, "atoms_within_3.6_Å_of_the_guest_xyz": "H 1.52 -2.05 -0.70; O -1.30 2.24 0.78; O -2.36 1.34 -1.33; O 0.45 -0.53 -2.99; O 1.59 1.63 -2.07; H 0.02 -2.97 -0.89; C 1.02 -2.79 -1.32; O 1.08 2.72 1.51; O 3.27 0.06 -0.75; O 2.87 0.91 1.68; Si -2.59 2.44 -0.18; O 2.93 -1.65 1.19"}, "cell 3": {"from_its_crystal_eV": 0.71, "charge_correction_in_that_eV": 0.45, "film's_bonds_changed": "none", "neighbours_Å": "O 2.66", "guest's_Bader_charge_e": 0.86, "cell's_moment_μB": 0, "lowest_empty_level": {"over_the_film's_valence_edge_eV": 3.39, "share_on_the_guest": 0.55}, "atoms_within_3.6_Å_of_the_guest_xyz": "O 2.15 -0.41 1.51; O 0.60 2.61 0.55; H -1.53 -1.89 -1.77; O -2.93 -0.40 0.68; O 1.82 -2.54 -0.05; H 2.30 -0.58 -2.22; O 2.84 1.76 -0.47; Si 1.80 3.00 -0.50; Si 2.77 -1.89 1.12"}}}, "+3": {"mean_from_its_crystal_eV": {"r²SCAN": 6.5, "r²SCAN+rVV10": 6.22, "PBEsol": 6.26}, "mean_from_the_free_atom_eV": {"r²SCAN": 4.41, "r²SCAN+rVV10": 3.87, "PBEsol": 3.88, "HSE06": 3.81, "DD-PBE0": 3.39}, "r²SCAN_lowest_sites": {"cell 1": {"from_its_crystal_eV": 6.39, "charge_correction_in_that_eV": 3.1, "film's_bonds_changed": {"broken": {"Si–C": 2}, "made": {"Si–O": 1, "C–C": 1}}, "neighbours_Å": "none (the nearest is O at 2.80)", "guest's_Bader_charge_e": 0.9, "cell's_moment_μB": 0, "atoms_within_3.6_Å_of_the_guest_xyz": "O 1.56 -1.56 1.73; O 2.68 -0.81 -0.46; O -1.40 2.49 0.91; O -0.49 1.08 2.87; H -1.23 -2.57 1.56; Si 2.95 -1.66 0.92; H 2.50 1.99 -1.52"}, "cell 2": {"from_its_crystal_eV": 7.26, "charge_correction_in_that_eV": 3.32, "film's_bonds_changed": {"broken": {"Si–C": 2}, "made": {"Si–O": 2, "C–C": 1}}, "neighbours_Å": "none (the nearest is H at 2.86)", "guest's_Bader_charge_e": 0.9, "cell's_moment_μB": 0, "lowest_empty_level": {"over_the_film's_valence_edge_eV": 1.87, "share_on_the_guest": 0.59}, "atoms_within_3.6_Å_of_the_guest_xyz": "H 1.57 -1.11 -2.11; O -1.67 -1.91 1.43; O -1.13 2.71 -0.64; H 0.11 -2.12 -2.36; O 1.30 2.94 0.21; O 3.17 -0.86 -0.34; H 1.16 -1.82 2.52; C 1.12 -1.90 -2.72; H -3.46 -0.42 -0.69; O -2.93 0.22 2.06"}, "cell 3": {"from_its_crystal_eV": 5.83, "charge_correction_in_that_eV": 3.42, "film's_bonds_changed": {"broken": {"Si–C": 2, "C–H": 1}, "made": {"Si–O": 2, "C–C": 1, "C–H": 1}}, "neighbours_Å": "O 2.69", "guest's_Bader_charge_e": 0.89, "cell's_moment_μB": 0, "lowest_empty_level": {"over_the_film's_valence_edge_eV": 1.88, "share_on_the_guest": 0.59}, "atoms_within_3.6_Å_of_the_guest_xyz": "O 1.41 0.92 2.10; H -1.82 -2.24 -1.07; O 2.60 -0.98 -1.38; O 1.50 -1.72 2.22; O 1.56 -2.97 -0.01; O 0.08 1.95 -2.75; H -0.62 2.66 2.01; Si 2.17 -0.36 2.82; H -1.71 -3.11 0.47"}}}}, "charges_with_no_value": {"+2": "In r²SCAN a hole lies in the film, or in a new bond between its anions, in most or all of the cells."}, "run_times": ["the guest's starting places, by geometry alone, 3 runs: 39 s each on 4 vCPUs (Intel Xeon).", "relaxations with a learned potential, and not DFT, 24 runs (129 atoms): 3 to 37 s each on one shared H100.", "relaxations at each charge, in r²SCAN at the searches' cutoff, in our DFT code, 3 runs (129 atoms): 945 to 4,254 s each on 8 vCPUs (AMD EPYC, Intel Xeon).", "single points in r²SCAN, then r²SCAN+rVV10, then PBEsol, with the search for lower states, in our DFT code, 12 runs (128 to 129 atoms): 62 to 606 s each on 8 vCPUs (AMD EPYC, Intel Xeon).", "single points in HSE06, then DD-PBE0, with the search for lower states, in our DFT code, 3 runs (128 atoms): 14 to 16 s each on one H200.", "single points in HSE06, then DD-PBE0, with the search for lower states, in our DFT code, 9 runs (129 atoms): 15 to 40 s each on one H100.", "relaxations of the film with the guest taken out, in r²SCAN at the searches' cutoff, in our DFT code, 3 runs (128 atoms): 207 to 470 s each on 4 vCPUs (AMD EPYC 9755, Intel Xeon).", "single points in r²SCAN, with the search for lower states, in our DFT code, 3 runs (128 atoms): 40 to 60 s each on 8 vCPUs (AMD EPYC, AMD EPYC 9755).", "the free atom in r²SCAN, in our DFT code (1 atoms): 1,729 s on 8 vCPUs (Intel Xeon).", "the free atom in r²SCAN+rVV10, in our DFT code (1 atoms): 663 s on 8 vCPUs (AMD EPYC).", "the free atom in PBEsol, in our DFT code (1 atoms): 1,357 s on 8 vCPUs (Intel Xeon).", "the free atom in HSE06, in our DFT code (1 atoms): 475 s on 8 vCPUs (Intel Xeon).", "the free atom in DD-PBE0, in our DFT code (1 atoms): 497 s on 8 vCPUs (Intel Xeon).", "the guest's own crystal, relaxed in r²SCAN, in our DFT code (2 atoms): 27 s on 8 vCPUs (AMD EPYC).", "the guest's own crystal, relaxed in r²SCAN+rVV10, in our DFT code (2 atoms): 35 s on 8 vCPUs (Intel Xeon).", "the guest's own crystal, relaxed in PBEsol, in our DFT code (2 atoms): 21 s on 8 vCPUs (Intel Xeon)."]}